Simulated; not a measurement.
{"formula": "Dy3NS3", "space_group": "Pnma", "property": "large polarons", "method": {"name": "r²SCAN, by Fröhlich's model and Feynman's solution of it, from the band masses, the Born charges and the vibrations at Γ", "program": "our DFT code", "known_error": "In our tests on six simple semiconductors and halides, the electrons' coupling lay within 20% of the value that follows from measurements in five (listed by Devreese, arXiv:cond-mat/0004497) and was half of it in CuCl (whose measured phonon we took from memory), and holes, edges of d or f bands and compounds of Pb, Bi or Po weren't tested; none of those tests used our PAW files with 4f in the core."}, "notes": ["With 4f held in the core, the band edges are those of the other electrons, and the real crystal may have a 4f level between them.", "Masses are in electron masses, at the polar phonons' energy from each band edge, and α is the Fröhlich coupling. The model leaves out short-range forces, which can trap a carrier whatever its α.", "The remaining notes are on the crystal's structure and ground state.", "Dy is calculated as trivalent, with its 4f electrons held in the core, so their moment and levels are left out. Its PAW file is pslibrary's, regenerated with an added f projector that was set by agreement with VASP.", "The gap in r²SCAN is typically 20 to 30% too narrow, by our tests."], "caution": "The crystal's structure or ground state is in some doubt; see the notes after the results.", "structure": {"cell": {"a": 11.92, "b": 3.814, "c": 12.867}, "sites": [["Dy", "4c", 0.0486, 0.25, 0.1425], ["Dy", "4c", 0.065, 0.25, 0.6323], ["Dy", "4c", 0.2104, 0.25, 0.8591], ["N", "4c", 0.0335, 0.25, 0.7982], ["S", "4c", 0.0942, 0.25, 0.4015], ["S", "4c", 0.2764, 0.25, 0.1915], ["S", "4c", 0.3674, 0.25, 0.4902]], "relaxed_in": "r²SCAN", "starting_structure": "a calculated one from the Materials Project"}, "values": {"electron_frohlich_coupling": 1.43, "electron_polaron_binding_meV": 59, "electron_polaron_mass_m_e": 0.68, "hole_frohlich_coupling": 2.04, "hole_polaron_binding_meV": 87, "hole_polaron_mass_m_e": 1.9, "mean_longitudinal_polar_phonon_meV": 41}, "ground_state": {"method": "r²SCAN", "program": "our DFT code", "energy_above_hull_meV_per_atom": 6, "magnetic_order_without_4f_moments": "none"}, "notes_on_the_results": {"notes": ["ε∞ is 6.43 and ε₀ is 18.3, and 1/ε∞ − 1/ε₀, as a mean over directions, is 0.101. The longitudinal polar modes that screen most lie between 28 and 74 meV.", "Electrons, at Γ: the conductivity mass is 0.50, and α uses ⟨√m⟩² = 0.57. Summed over the polar modes, α is 1.43, and with a mean phonon of 41 meV the length √(ħ/2mω) is 12.9 Å. The polaron is bound by 59.1 meV, and its mass is 0.68. With the band's anisotropy, the coupling adds to the polaron's mass, to first order, as α = 1.67 would in a round band. By direction and band, the masses run from about 0.25 to 1.1 or more, so one mass stands for them only roughly.", "Holes, at Γ: the conductivity mass is 1.2, and α uses ⟨√m⟩² = 1.2, over 2 bands. Summed over the polar modes, α is 2.04, and with a mean phonon of 41 meV the length √(ħ/2mω) is 8.8 Å. The polaron is bound by 86.7 meV, and its mass is 1.9. With the band's anisotropy, the coupling adds to the polaron's mass, to first order, as α = 2.34 would in a round band. The bands' mixing, which is left out, would make the polaron heavier. By direction and band, the masses run from about 0.31 to 2.6 or more, so one mass stands for them only roughly.", "Each band within 0.12 eV of an edge is calculated out to 0.4 Å⁻¹ from it, and interpolated smoothly between the calculated directions. The conductivity mass is from the carriers' mean squared speed in those bands, by Boltzmann's weights. Their kT is set to two fifths of the phonons' energy, so that a parabolic band's current would be carried at that energy.", "For the coupling and the range of masses, a band is taken as a parabola in each direction, which understates α and the polaron's mass where it flattens further out. Where it doesn't reach the phonons' energy, the parabola is fitted where it comes nearest to that, and is rough. In the coupling, a split-off band counts by its Boltzmann factor at 300 K, or is left out if it's over 0.04 eV away and flat in some direction. A polaron's mass is the conductivity mass times the factor that Feynman's whole solution gives for the ellipsoid that best fits its band.", "The remaining notes are on the crystal's structure and ground state.", "Learned potentials relaxed some other structures of this formula and put them higher, and DFT didn't calculate them, so one may still be lower."]}, "run_times": {"this_property": ["Our DFT code, r²SCAN DFPT Γ-point phonons, permittivity and Born charges with their ground state (28 atoms, 32 k-points, 192-point k-mesh for the field's response in a reduced basis): 27 min on 16 vCPUs (Intel Xeon).", "Our DFT code, r²SCAN single point with band energies (28 atoms, 20 k-points, bands at 56 k-points): 40 s on 16 vCPUs (Intel Xeon).", "Our DFT code, r²SCAN single point with band energies (28 atoms, 20 k-points, bands at 169 k-points): 44 s on 16 vCPUs (Intel Xeon).", "Together these used 7.6 vCPU-hours."]}}